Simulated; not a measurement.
{"formula": "MgTiAuZn", "space_group": "F-43m", "property": "relaxed structure and formation energy", "method": {"name": "r²SCAN", "program": "our DFT code", "known_error": "On alloys and other crystals with few anions or none in our tests, it missed measured formation enthalpies by 0.05 eV per atom and volumes by 1.5% on average. Its competing phases and elements may have used any of our builds. Put on one zero, their energies agreed within 0.13 meV per atom in nine of ten, but about one magnetic run in fifty ended in another state."}, "notes": ["A learned potential took the relaxation's first steps, and DFT finished it. No distortion of lower symmetry was looked for, except any that an order of spins or orbitals brings, so the crystal may be unstable against one.", "The values with spin–orbit coupling rest on a further run, with no atom moved. All the others leave it out. In our tests on six compounds, our DFT code and VASP differed by 0.01 eV per atom on average in the coupling's effect on the formation energy.", "The hull is built from a list of measured and predicted phases of these elements, in the same method. Most of those were relaxed by a learned potential and then loosely by DFT, which in a few left the potential's cell as it was.", "In our tests the cohesive energies of 22 transition metals missed by 0.4 eV per atom on average, and a compound carries its elements' errors in proportion.", "The states at the Fermi level are averaged over about 0.1 eV.", "The formation energy is relative to hcp Mg, ω-Ti (lower in r²SCAN than its usual form), fcc Au and hcp Zn.", "Our list of phases has no other structure of this formula, so none was compared.", "This is the lowest state found from five collinear starts."], "structure": {"cell": {"a": 6.412}, "sites": [["Mg", "4a", 0, 0, 0], ["Ti", "4b", 0.5, 0.5, 0.5], ["Au", "4c", 0.25, 0.25, 0.25], ["Zn", "4d", 0.75, 0.75, 0.75]], "relaxed_in": "r²SCAN", "before_relaxation": {"source": "a calculated one from the Alexandria database", "space_group": "F-43m", "cell": {"a": 6.466}, "sites": [["Mg", "4a", 0, 0, 0], ["Ti", "4b", 0.5, 0.5, 0.5], ["Au", "4c", 0.25, 0.25, 0.25], ["Zn", "4d", 0.75, 0.75, 0.75]]}}, "values": {"formation_energy_eV_per_atom": -0.344, "energy_above_hull_meV_per_atom": 98, "cohesive_energy_eV_per_atom": 3.17, "band_gap_eV": 0.0, "states_at_fermi_level_per_eV_per_atom": 0.52, "unenhanced_sommerfeld_coefficient_mJ_per_K2_per_mol_of_atoms": 1.22, "density_g_per_cm3": 8.43, "volume_Å3_per_atom": 16.48, "magnetic_order": "none", "formation_energy_with_spin_orbit_eV_per_atom": -0.365, "band_gap_with_spin_orbit_eV": 0.0, "states_at_fermi_level_with_spin_orbit_per_eV_per_atom": 0.49, "dimensions_of_bonding": 3, "is_polar": false, "nearest_neighbours_Å": {"Mg–Au": 2.78, "Mg–Zn": 2.78, "Ti–Au": 2.78}, "neighbours": {"Mg": "4 Au at 2.78 Å, 4 Zn at 2.78 Å and 6 Ti at 3.21 Å", "Ti": "4 Au at 2.78 Å, 4 Zn at 2.78 Å and 6 Mg at 3.21 Å", "Au": "4 Ti at 2.78 Å, 4 Mg at 2.78 Å and 6 Zn at 3.21 Å", "Zn": "4 Mg at 2.78 Å, 4 Ti at 2.78 Å and 6 Au at 3.21 Å"}, "lowest_mixture_of_other_formulas": [{"formula": "TiZn2", "space_group": "P6_3/mmc", "share_of_atoms": 0.375, "formation_energy_eV_per_atom": -0.29, "structure_is_from": "the Materials Project"}, {"formula": "MgAu", "space_group": "Pm-3m", "share_of_atoms": 0.292, "formation_energy_eV_per_atom": -0.61, "structure_is_from": "the Materials Project"}, {"formula": "Mg5Au3", "space_group": "I4/mcm", "share_of_atoms": 0.167, "formation_energy_eV_per_atom": -0.542, "structure_is_from": "Alexandria"}, {"formula": "Ti3Au", "space_group": "Pm-3n", "share_of_atoms": 0.167, "formation_energy_eV_per_atom": -0.387, "structure_is_from": "the Materials Project"}], "energy_above_that_mixture_meV_per_atom": 98}, "run_times": {"relaxation_and_ground_state": ["The learned potential PET-MAD, first guess at the structure, which DFT may not use (4 atoms): 11 s on 4 vCPUs (Intel Xeon).", "Our DFT code, r²SCAN single point, 7 runs: from 3 s (4 atoms, 8×8×8 k-mesh, light settings) to 16 s (8 atoms, 256 k-points, spin-polarised, light settings) on 4 vCPUs (AMD EPYC), summing to 49 s.", "Our DFT code, r²SCAN single point, 2 runs (8 atoms, 1,728 k-points, spin-polarised): 34 to 35 s each on 16 vCPUs (AMD EPYC).", "Our DFT code, r²SCAN relaxation, 4 runs (4 atoms, 4 steps): from 8 s (8×8×8 k-mesh, spin-polarised) to 11 s (3,456 k-points) on 4 vCPUs (AMD EPYC), summing to 39 s.", "Our DFT code, r²SCAN single point with band energies (4 atoms, 9×9×9 k-mesh, bands at 132 k-points): 8 s on 4 vCPUs (AMD EPYC).", "Our DFT code, r²SCAN single point with density of states (4 atoms, 13×13×13 k-mesh): 7 s on 4 vCPUs (AMD EPYC).", "Our DFT code, r²SCAN+SOC single point with density of states (4 atoms, 13×13×13 k-mesh): 10 s on 16 vCPUs (AMD EPYC).", "Together these used 29 vCPU-minutes."]}}